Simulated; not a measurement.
{"formula": "RbNa2GaO3", "space_group": "Cmcm", "property": "relaxed structure and formation energy", "method": {"name": "r²SCAN", "program": "dft", "known_error": "On oxides and halides in our tests, it missed measured formation enthalpies by 0.07 eV per atom and volumes by 1% on average. Its competing phases and elements may have used any of our builds. Put on one zero, their energies agreed within 0.13 meV per atom in nine of ten, but about one magnetic run in fifty ended in another state."}, "notes": ["A learned potential took the relaxation's first steps, and DFT finished it. No distortion of lower symmetry was looked for, except any that an order of spins or orbitals brings, so the crystal may be unstable against one.", "The hull is built from a list of measured and predicted phases of these elements, in the same method. Most of those were relaxed by a learned potential and then loosely by DFT, which in a few left the potential's cell as it was.", "A label such as O1 counts that element's sites, in the structure's order.", "The formation energy is relative to bcc Rb, bcc Na, α-Ga and O₂ molecules.", "Our list of phases has no other structure of this formula, so none was compared.", "The gap in r²SCAN is typically 20 to 30% too narrow, by our tests."], "values": {"formation_energy_eV_per_atom": -1.795, "energy_above_hull_meV_per_atom": 0, "cohesive_energy_eV_per_atom": 3.83, "band_gap_eV": 3.36, "gap_is_direct": true, "least_direct_gap_eV": 3.36, "density_g_per_cm3": 3.96, "volume_Å3_per_atom": 14.94, "magnetic_order": "none", "dimensions_of_bonding": 3, "is_polar": false, "nearest_neighbours_Å": {"Ga–O": 1.83, "Na–O": 2.34, "Rb–O": 2.78}, "neighbours": {"Rb": "4 O (2 at 2.78 and 2 at 2.89 Å) [RbO₄, with angles of 67, 68 and 134°; 6 more O at 3.49 to 3.58 Å]", "Na": "5 O (1 at 2.34, 2 at 2.35 and 2 at 2.61 Å)", "Ga": "4 O (2 at 1.83 and 2 at 1.89 Å) [GaO₄ tetrahedron, angles 106 to 122°]", "O1": "2 Ga at 1.89 Å (180° apart), 2 Na at 2.34 Å and 2 Rb at 2.78 Å", "O2": "1 Ga at 1.83 Å, 4 Na (2 at 2.35 and 2 at 2.61 Å) and 1 Rb at 2.89 Å"}, "shortest_distances_of_other_pairs_Å": {"Na–Ga": 3.01, "Na–Na": 3.09, "Rb–Ga": 3.29, "Rb–Na": 3.29, "Rb–Rb": 3.72, "Ga–Ga": 3.78}, "lowest_mixture_of_other_formulas": [{"formula": "Na8Ga2O7", "space_group": "P2_1/c", "share_of_atoms": 0.607, "formation_energy_eV_per_atom": -1.762, "structure_is_from": "the Materials Project"}, {"formula": "Rb3GaO3", "space_group": "C2/m", "share_of_atoms": 0.25, "formation_energy_eV_per_atom": -1.721, "structure_is_from": "the Materials Project"}, {"formula": "RbGaO2", "space_group": "Pbca", "share_of_atoms": 0.143, "formation_energy_eV_per_atom": -2.013, "structure_is_by_analogy": true}], "energy_above_that_mixture_meV_per_atom": -7}, "structure": {"cell": {"a": 10.12, "b": 6.691, "c": 6.177}, "sites": [["Rb", "4c", 0, 0.345, 0.25], ["Na", "8e", 0.2313, 0, 0], ["Ga", "4c", 0, 0.8367, 0.25], ["O", "4a", 0, 0, 0], ["O", "8g", 0.1583, 0.7048, 0.25]], "relaxed_in": "r²SCAN", "before_relaxation": {"source": "a guess, made by putting other elements into another crystal's structure, and relaxing or resizing it with learned potentials", "space_group": "Cmcm", "cell": {"a": 10.124, "b": 6.683, "c": 6.173}, "sites": [["Rb", "4c", 0, 0.3446, 0.25], ["Na", "8e", 0.231, 0, 0], ["Ga", "4c", 0, 0.8362, 0.25], ["O", "4a", 0, 0, 0], ["O", "8g", 0.1589, 0.7062, 0.25]]}}, "notes_on_the_results": {"notes": ["Through its 5 O, Na shares edges with 4 Na and 2 Ga, and corners with 5 Na (Na–O–Na 134 to 180°) and 2 Ga. Through its 4 O, Ga shares edges with 4 Na, and corners with 4 Na and 2 Ga (Ga–O–Ga 180°). That count leaves out Rb.", "The relaxed crystal is itself among the listed phases, one built by analogy with a form of KNa₂GaO₃.", "No moments survive from a start with parallel spins.", "The band gap is direct, at Γ."]}, "run_times": {"relaxation_and_ground_state": ["The learned potential PET-MAD, first guess at the structure, which DFT may not use (14 atoms): 11 s on 4 vCPUs (Intel Xeon).", "r²SCAN single point, 2 runs (14 atoms): 12 s (48 k-points, spin-polarised) and 15 s (180 k-points) on 4 vCPUs (Intel Xeon).", "r²SCAN relaxation (14 atoms, 48 k-points, 5 steps): 10 s on 4 vCPUs (Intel Xeon).", "r²SCAN single point with band energies, 2 runs (14 atoms, 48 k-points): 6 s (bands at 4 k-points) and 13 s (bands at 70 k-points) on 4 vCPUs (Intel Xeon).", "Together these used 4.5 vCPU-minutes."]}}